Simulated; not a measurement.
{"title": "Selective deposition: binding and first reactions of phenol on bare Mo(110)", "notation": "A star marks what is bound to the surface.", "series": [{"series": "Selective deposition: phenol on each surface", "what_changes": "the surface"}, {"series": "Selective deposition: each inhibitor on bare Mo(110)", "what_changes": "the inhibitor"}], "method": {"slab": "The slab was cut from the bulk crystal, with 4 atomic layers. The lowest 2 are held at the bulk's places. For this record DFT relaxed all but the 32 held atoms of the slab's 64 (Mo₆₄), in a periodic cell of 10.89 by 10.89 Å at 109° (1.12 nm²) that is 27.5 Å high.", "dft": "Plane-wave PAW DFT, with a cutoff of 540 eV (around which the plane waves fade out), a 3×3 mesh of k-points centred on Γ, Gaussian smearing of 0.2 eV and a dipole correction. Each gas is one molecule in a box, at the same cutoff. Structures were converged on r²SCAN+rVV10's own forces, to 0.03 eV/Å unless a doubt says otherwise, by our optimiser, in which a learned potential only chooses the next point. Each energy is then a single point with a search for lower electronic states, magnetic ones included. The values in optB88-vdW, rev-vdW-DF2 and RPBE are such single points on r²SCAN+rVV10's structures, and not those methods' own minima or saddles. RPBE has no dispersion term, so can put a state that dispersion binds, as it does a large adsorbed molecule, far too high.", "search_for_poses": "Poses of the whole molecule were proposed by the learned potential PET-MAD-S 1.6.0 and another learned potential, from 240 starts and by brief heating. DFT relaxed 6 of the lowest. The bound state is the lowest that stayed whole, of those and of the reactions' own starts, and a lower one may exist.", "search_for_reactions": "The sorts of reaction were chosen by rule, from the molecule's groups and the face's sites. Each was searched with the potential PET-MAD (PET-MAD-S 1.6, learned from r²SCAN without spin), with D3(BJ) added, from many docked starts at a few sites of each kind and from the lowest poses, by climbing from half-made bonds and by driving them. DFT followed the likeliest paths of the likeliest sorts, going by their tops and by how firmly their products are held. A product is its own path's, and a lower one may lie at another site. A saddle has a negative curvature in DFT, and was followed down on both sides. No barrier was searched for between the gas, the bound state and a path's own start. A lower path, or another reaction altogether, may exist.", "warnings": "The optimiser's points go through the program's interface for dynamics, which can warn of a trajectory's energy whenever the search jumps to an unrelated structure. A real change of electronic state at a given structure shows against its single point, and is then listed as a doubt.", "states": "All of these are r²SCAN+rVV10's, unless a key names another method. An atom's number is its place in the cell, and a bonded neighbour is any atom within about 1.3 times the sum of the covalent radii, which at a saddle can be a mere contact. Energies count from the surface before the step, with any arriving gas far away. An imaginary wavenumber is from DFT's curvature along a direction that the optimiser's model gave, so its size is a lower limit. Where a molecule has no bound empty level, its LUMO is a state of its box. A d band's centre is taken from 10 eV below the Fermi level to 5 eV above. The dipole is the whole cell's, and is positive where its positive end is on top. Lists of vibrations hold the other atoms still, and so can give a smaller imaginary one. Positions are those of the molecule and the atoms that hold it, with the vacuum along +z."}, "known_errors": ["This method's transition states missed our check against measurements: r²SCAN+rVV10 put 18 of 19, mostly of small molecules on silicon and metals, lower against the gas than experiments do, and was off by 0.38 eV on average (76% of their mean size, or 3.7 decades in a rate at 250 °C), and rev-vdW-DF2 by 0.30 eV (59%). A second check judged r²SCAN+rVV10's mean errors by pass marks that we fixed beforehand. Its measurements are mostly of small molecules, and its desorptions mostly of weakly bound ones, near 200 K. The 55 free-energy barriers to desorption from metals were 22% off, mostly too high, which passes, but is no better than guessing one value for all (rev-vdW-DF2 was 30% off, mostly too low, and misses). Without Au and Ag r²SCAN+rVV10's error is 32%, which would miss. The 31 on bare oxides and graphite were 18% off, which passes (rev-vdW-DF2 was 29% off, and misses). The 20 prefactors of desorption were 1.5 decades off, mostly too high, which only just passes, but is no better than guessing one value for all. The 16 free-energy barriers to a first reaction on metals were 26% off, mostly too low, which misses (rev-vdW-DF2 was 26% off, mostly too low, and misses). The 14 free-energy barriers to a layer's decomposition on metals were 51% off, mostly too high, which misses, and is no better than guessing one value for all (rev-vdW-DF2 was 50% off, and misses). The worst was four times too high, in a perfect layer that left its fragments no free site, and 3 more layers gave no value. The 10 chances that a precursor reacts at a collision were 4.2 decades off, too high in 8, which misses, and is no better than guessing one value for all (rev-vdW-DF2 was 4.0 decades off, too high in 8, and misses). About half of those references are our estimates from the dose that saturates a face, whereas the calculation is for its best site. The 12 chances that H₂ or CH₄ reacts at a collision with a metal were 1.6 decades off, too high in 12, which passes (rev-vdW-DF2 was 1.0 decades off, too high in 10, and passes). The 43 full layers' densities were 27% off, which misses. On metals the outcome was right for 42 of 43 molecules that react on heating, and 18 of 27 that leave whole, which misses. Another 5 of its slowest cases hadn't ended. No rate was checked for a precursor of Mo, Ru or Hf, on a native oxide, or for any precursor on a layer.", "In r²SCAN+rVV10, 39 bound states moved by 0.02 eV on average (1% of the binding), and by 0.2 eV at most. The tops of 34 fastest reactions moved by 0.11 eV (11% of the barrier): four were lower by 0.1 to 0.5 eV, and three were higher, the worst by 0.8 and 1.2 eV. Once a slower reaction's top fell by 0.5 eV, which made it the fastest. Both searches share their potentials and their rules for sites, so they can miss the same path.", "Outside the rates, energies are electronic ones, extrapolated to no smearing, with no zero-point, thermal or entropy terms and no spin–orbit coupling. They hold for this slab and coverage, and the slab's size wasn't varied for this case.", "The face is one ideal slab, without steps, defects or impurities other than any that its description names, and it carries one such molecule in each cell.", "These are calculated steps on ideal slabs, and no forecast of whether or where a film grows, even where the methods agree. A rule that we built on such steps called 22 of 50 published cases of selective deposition rightly (44%), where always saying “no selectivity” gets 25."], "binding": {"value": {"quantity": "adsorption energy, which is negative where it binds. With its sign turned it's the barrier to desorption, if none lies in the way of adsorption", "eV": {"r²SCAN+rVV10": -3.0, "optB88-vdW": -2.48, "rev-vdW-DF2": -2.68, "RPBE": -0.88}, "agreement": "The slab's 3 methods with dispersion agree on the sign, and span 0.52 eV, or 17% of r²SCAN+rVV10's value. RPBE, without dispersion, has the same sign as r²SCAN+rVV10."}, "relaxed_poses_above_the_lowest_in_r²SCAN+rVV10_eV": "0.00, 0.01, 0.11, 0.36, 0.36, 0.38. These are the relaxations' own energies, before any search for a lower magnetic state.", "held_by": "10 bonds between its C and the face's Mo and 1 bond between its O and the face's Mo", "shortest_distances_Å": {"its C to the face's Mo": 2.2, "its O to the face's Mo": 2.39}, "its_most_stretched_bond": "C–C, by 5%", "states": {"the surface alone": {"bonded_neighbours_Å": {"Mo52": "10 Mo at 2.65 to 3.14", "Mo64": "10 Mo at 2.65 to 3.15"}, "bader_charges_e": {"Mo52": -0.07, "Mo64": -0.07}, "work_function_eV": 4.74, "d_band_centres_from_the_fermi_level_eV": {"Mo52": -0.34, "Mo64": -0.34}, "dipole_e_Å": 0.08}, "the free molecule": {"bonded_neighbours_Å": {"O65": "H72 0.96, C66 1.36", "C67": "H73 1.08, C68 1.39, C66 1.39", "C71": "H77 1.09, C70 1.39, C66 1.39"}, "bader_charges_e": {"O65": -1.15, "C67": 0.0, "C71": -0.02}, "homo_lumo_gap_eV": {"r²SCAN+rVV10": 4.66}}, "the bound molecule": {"bonded_neighbours_Å": {"Mo52": "C67 2.20, C68 2.61, C66 2.65, 10 Mo at 2.71 to 3.20", "Mo64": "C71 2.20, C66 2.51, C70 2.53, 10 Mo at 2.70 to 3.17", "O65": "H72 0.97, C66 1.40, Mo63 2.39", "C67": "H73 1.09, C66 1.45, C68 1.45, Mo52 2.20", "C71": "H77 1.08, C66 1.42, C70 1.46, Mo64 2.20"}, "bader_charges_e": {"Mo52": 0.28, "Mo64": 0.28, "O65": -1.17, "C67": -0.19, "C71": -0.17, "sum over the atoms from the gas": -1.02}, "work_function_eV": 3.86, "dipole_e_Å": 0.6}}, "vibrations": {"method": "r²SCAN+rVV10, harmonic, with imaginary wavenumbers written as negative", "moving_atoms": "C6H6O", "zero_point_energy_less_the_reactants_eV": -0.11, "wavenumbers_per_cm": [3644, 3163, 3154, 3132, 3117, 2913, 1452, 1397, 1381, 1360, 1304, 1270, 1156, 1124, 1119, 1067, 992, 962, 912, 869, 858, 754, 712, 658, 648, 596, 559, 502, 491, 484, 440, 385, 378, 262, 226, 191, 148, 131, 101]}, "positions_Å": "Mo49 3.64 5.10 12.68; Mo52 4.59 2.55 12.70; Mo61 0.85 5.16 12.61; Mo63 2.75 0.00 12.66; Mo64 1.81 2.59 12.63; O65 2.84 0.59 14.98; C66 3.02 1.96 14.75; C67 4.34 2.53 14.88; C68 4.43 3.99 14.87; C69 3.27 4.81 14.86; C70 1.98 4.18 14.59; C71 1.83 2.74 14.82; H72 3.70 0.18 15.19; H73 5.10 1.97 15.42; H74 5.36 4.41 15.23; H75 3.30 5.78 15.33; H76 1.10 4.78 14.88; H77 0.95 2.33 15.31"}, "reactions": [{"sort": "scission of its O–H bond", "equation": "phenol → OPh* + H*, by O–H scission", "reacting_bonds": {"where_the_path's_search_began": "with the molecule's H brought to a Mo atom bonded to ten Mo, and its O to a Mo atom bonded to ten Mo", "bonds_to_break": ["O65–H72"], "pairs_that_the_search_drew_together": ["H72–Mo60", "O65–Mo59"]}, "outcome": "One saddle was found on the path. The product has a lower form, which a learned potential found and DFT relaxed, and the way to it wasn't calculated. The reaction energy is that form's.", "values": [{"quantity": "barrier, from the bound molecule to the highest saddle", "eV": {"r²SCAN+rVV10": 0.36, "optB88-vdW": 0.35, "rev-vdW-DF2": 0.33, "RPBE": 0.33}, "agreement": "The slab's 3 methods with dispersion span 0.03 eV, or 8% of r²SCAN+rVV10's value."}, {"quantity": "energy of the highest saddle, from the reactants apart", "eV": {"r²SCAN+rVV10": -2.64, "optB88-vdW": -2.12, "rev-vdW-DF2": -2.35, "RPBE": -0.55}, "agreement": "The slab's 3 methods with dispersion agree on the sign, and span 0.52 eV, or 20% of r²SCAN+rVV10's value. RPBE, without dispersion, has the same sign as r²SCAN+rVV10."}, {"quantity": "reaction energy with all the products on the surface, from the reactants apart", "eV": {"r²SCAN+rVV10": -4.19, "optB88-vdW": -3.63, "rev-vdW-DF2": -3.79, "RPBE": -1.99}, "agreement": "The slab's 3 methods with dispersion agree on the sign, and span 0.56 eV, or 13% of r²SCAN+rVV10's value. RPBE, without dispersion, has the same sign as r²SCAN+rVV10."}], "states": [{"state": "the path's start", "is": "a minimum", "energy_eV": -2.88, "lengths_Å": {"O65–H72": 0.98, "H72–Mo60": 3.18, "O65–Mo59": 2.34}, "bonded_neighbours_Å": {"Mo59": "O65 2.34, C66 2.61, 10 Mo at 2.68 to 3.17", "Mo60": "10 Mo at 2.63 to 3.17", "O65": "H72 0.98, C66 1.39, Mo59 2.34", "H72": "O65 0.98"}, "bader_charges_e": {"Mo59": 0.17, "Mo60": -0.1, "O65": -1.17, "H72": 0.59, "sum over the atoms from the gas": -0.96}, "work_function_eV": 3.87, "dipole_e_Å": 0.6, "other_bonds_since_the_reactants": "Mo58–C67, Mo58–C68, Mo59–C66, Mo62–C68, Mo62–C69, Mo62–C70, Mo63–C66, Mo63–C70 and 1 more formed"}, {"state": "the saddle", "is": "a saddle", "energy_eV": -2.64, "lengths_Å": {"O65–H72": 1.24, "H72–Mo60": 2.4, "O65–Mo59": 2.26}, "imaginary_wavenumber_per_cm": 1319, "bonded_neighbours_Å": {"Mo59": "H72 2.05, O65 2.26, C66 2.55, 10 Mo at 2.69 to 3.16", "Mo60": "10 Mo at 2.64 to 3.17", "O65": "H72 1.24, C66 1.35, Mo59 2.26", "H72": "O65 1.24, Mo59 2.05"}, "bader_charges_e": {"Mo59": 0.24, "Mo60": 0.0, "O65": -1.12, "H72": 0.15, "sum over the atoms from the gas": -1.21}, "work_function_eV": 4.1, "dipole_e_Å": 0.45, "other_bonds_since_the_reactants": "Mo58–C67, Mo58–C68, Mo59–C66, Mo62–C68, Mo62–C69, Mo62–C70, Mo63–C66, Mo63–C70 and 1 more formed"}, {"state": "the path's end", "is": "a minimum", "energy_eV": -4.02, "lengths_Å": {"O65–H72": 2.44, "H72–Mo60": 1.87, "O65–Mo59": 2.05}, "bonded_neighbours_Å": {"Mo59": "O65 2.05, C66 2.49, 10 Mo at 2.66 to 3.25", "Mo60": "H72 1.87, 10 Mo at 2.64 to 3.18", "O65": "C66 1.32, Mo59 2.05", "H72": "Mo60 1.87, Mo64 1.92"}, "bader_charges_e": {"Mo59": 0.47, "Mo60": 0.14, "O65": -1.16, "H72": -0.46, "sum over the atoms from the gas": -1.74}, "work_function_eV": 4.19, "dipole_e_Å": 0.39, "other_bonds_since_the_reactants": "Mo58–C67, Mo58–C68, Mo59–C66, Mo62–C68, Mo62–C69, Mo62–C70, Mo63–C70, Mo63–C71 and 1 more formed"}, {"state": "the settled product", "bonded_neighbours_Å": {"Mo59": "O65 2.04, C66 2.48, 10 Mo at 2.66 to 3.23", "Mo60": "H72 2.03, 10 Mo at 2.65 to 3.17", "O65": "C66 1.32, Mo59 2.04", "H72": "Mo57 1.93, Mo60 2.03, Mo61 2.04"}, "bader_charges_e": {"Mo59": 0.38, "Mo60": 0.11, "O65": -1.16, "H72": -0.5}, "work_function_eV": 4.16, "dipole_e_Å": 0.41}], "vibrations_at_its_top": {"method": "r²SCAN+rVV10, harmonic, with imaginary wavenumbers written as negative", "moving_atoms": "C6H6MoO", "zero_point_energy_less_the_reactants_eV": -0.27, "wavenumbers_per_cm": [3157, 3154, 3149, 3123, 3026, 1429, 1404, 1388, 1350, 1327, 1262, 1242, 1199, 1125, 1092, 997, 976, 934, 904, 880, 856, 766, 730, 691, 670, 605, 566, 507, 494, 467, 427, 407, 282, 255, 235, 182, 172, 143, 137, 132, 92, -1325]}, "positions_Å": {"the saddle": "Mo58 0.92 -2.55 12.66; Mo59 -0.04 0.03 12.64; Mo60 -0.89 2.58 12.59; Mo62 3.64 -2.59 12.73; Mo63 2.76 0.01 12.61; O65 0.17 0.25 14.88; C66 1.25 -0.55 14.77; C67 1.01 -1.98 14.85; C68 2.17 -2.84 14.86; C69 3.51 -2.31 14.90; C70 3.69 -0.88 14.71; C71 2.56 0.01 14.83; H72 0.32 1.28 14.21; H73 0.10 -2.31 15.33; H74 2.03 -3.85 15.24; H75 4.28 -2.89 15.39; H76 4.66 -0.48 15.03; H77 2.68 0.99 15.28", "the settled product": "Mo57 -1.82 5.14 12.60; Mo58 0.91 -2.57 12.65; Mo59 -0.06 0.06 12.74; Mo60 -0.89 2.58 12.60; Mo61 0.94 5.09 12.59; Mo62 3.66 -2.57 12.71; Mo63 2.73 -0.01 12.65; O65 0.04 0.00 14.77; C66 1.12 -0.77 14.76; C67 0.96 -2.20 14.86; C68 2.13 -3.02 14.83; C69 3.45 -2.44 14.90; C70 3.58 -1.01 14.82; C71 2.43 -0.16 14.86; H72 -0.53 4.24 13.72; H73 0.04 -2.57 15.29; H74 2.03 -4.06 15.15; H75 4.25 -3.02 15.34; H76 4.53 -0.58 15.15; H77 2.49 0.84 15.28"}}, {"sort": "scission of one of its C–H bonds", "equation": "phenol → C₆H₅O* + H*, by C–H scission", "reacting_bonds": {"where_the_path's_search_began": "at a C bonded to two C and one H, over one Mo atom", "bonds_to_break": ["C70–H76"], "pairs_that_the_search_drew_together": ["H76–Mo61", "C70–Mo61"]}, "outcome": "One saddle was found on the path.", "values": [{"quantity": "barrier, from the bound molecule to the highest saddle", "eV": {"r²SCAN+rVV10": 0.95, "optB88-vdW": 0.92, "rev-vdW-DF2": 0.88, "RPBE": 0.93}, "agreement": "The slab's 3 methods with dispersion span 0.07 eV, or 7% of r²SCAN+rVV10's value."}, {"quantity": "energy of the highest saddle, from the reactants apart", "eV": {"r²SCAN+rVV10": -2.05, "optB88-vdW": -1.56, "rev-vdW-DF2": -1.8, "RPBE": 0.05}, "agreement": "The slab's 3 methods with dispersion agree on the sign, and span 0.49 eV, or 24% of r²SCAN+rVV10's value. RPBE, without dispersion, has the opposite sign to r²SCAN+rVV10."}, {"quantity": "reaction energy with all the products on the surface, from the reactants apart", "eV": {"r²SCAN+rVV10": -2.99, "optB88-vdW": -2.42, "rev-vdW-DF2": -2.64, "RPBE": -0.79}, "agreement": "The slab's 3 methods with dispersion agree on the sign, and span 0.57 eV, or 19% of r²SCAN+rVV10's value. RPBE, without dispersion, has the same sign as r²SCAN+rVV10."}], "states": [{"state": "the saddle", "is": "a saddle", "energy_eV": -2.05, "lengths_Å": {"C70–H76": 1.66, "H76–Mo61": 1.81, "C70–Mo61": 2.16}, "imaginary_wavenumber_per_cm": 1141, "bonded_neighbours_Å": {"Mo61": "H76 1.81, C70 2.16, 10 Mo at 2.58 to 3.24", "C70": "C69 1.47, C71 1.48, Mo61 2.16, Mo64 2.40, Mo49 2.59", "H76": "Mo61 1.81"}, "bader_charges_e": {"Mo61": 0.31, "C70": -0.41, "H76": -0.15, "sum over the atoms from the gas": -1.29}, "work_function_eV": 3.91, "dipole_e_Å": 0.57, "other_bonds_since_the_reactants": "Mo49–C68, Mo49–C69, Mo49–C70, Mo52–C67, Mo63–O65, Mo64–C66, Mo64–C70 and Mo64–C71 formed"}, {"state": "the path's end", "is": "a minimum", "energy_eV": -2.99, "lengths_Å": {"C70–H76": 2.67, "H76–Mo61": 2.01, "C70–Mo61": 2.14}, "bonded_neighbours_Å": {"Mo61": "H76 2.01, C70 2.14, 10 Mo at 2.65 to 3.28", "C70": "C69 1.47, C71 1.48, Mo61 2.14, Mo64 2.47, Mo49 2.47", "H76": "Mo57 1.90, Mo61 2.01, Mo60 2.05"}, "bader_charges_e": {"Mo61": 0.47, "C70": -0.49, "H76": -0.48, "sum over the atoms from the gas": -1.72}, "work_function_eV": 3.98, "dipole_e_Å": 0.52, "other_bonds_since_the_reactants": "Mo49–C68, Mo49–C69, Mo49–C70, Mo52–C67, Mo57–H76, Mo60–H76, Mo63–O65, Mo64–C66 and 2 more formed"}]}], "rates": {"about": "Rates are by transition-state theory, from each named method's energies on r²SCAN+rVV10's structures, with a value for each temperature. The spread is the range of the methods' logarithms. rev-vdW-DF2 and optB88-vdW are close kin, so their agreement shows little. Gases are ideal, with their translation, rigid rotation, symmetry number and spin. Calculated vibrations are r²SCAN+rVV10's harmonic ones, of the whole molecule and of the surface's light atoms that it engages. A small imaginary one counts as real, and any under 50 cm⁻¹ is raised to that. Estimated vibrations come from a rule of ours, which turns a gas's rigid motions into soft vibrations and is fitted to calculated ones, so their prefactors are only typical ones. On 919 calculated states, most of them outside that fit, it misses the free energy's thermal part by 12% on average (about 13-fold in a rate at 280 °C), and by far more with bulky ligands, so it's shifted to match a like calculated state where there is one. Every site is taken to cover 0.2 nm², to match the calculated one, to ignore its neighbours and to trap each molecule that strikes it while it's empty. Desorption follows from that by detailed balance. “At once” marks a constant over kT/h, about 10¹³ s⁻¹, where this theory fails and no spread is given. A reaction's rate is how fast an unreacted site is converted for good, if that were its only reaction. A product can fall back until its by-product leaves, or until a further step uses it up, which is assumed to take a second. Only the time that a site spends unreacted is counted, so a rate can exceed that step's. An H atom that splits off an arriving molecule on a metal is assumed not to return. The rate includes the wait for a molecule, so it can't exceed the collisions, and methods that all reach that limit may still differ on the barrier. Tunnelling, other conformers and a weakly bound molecule's free gliding are left out, so the spread isn't the whole error. These are single steps on an ideal face, and not rates of growth.", "celsius": [150, 250, 350, 450], "gas_pressure_Pa": 10, "log10_collisions_with_a_site_per_second": [4.4, 4.4, 4.3, 4.3], "the_whole_molecule": {"vibrations": "calculated", "entropy_of_adsorption_J_per_mol_K_at_250_C_and_1_bar": -201, "desorption": {"log10_prefactor_per_second_at_250_C": 18.7, "arrhenius_activation_energy_eV_at_250_C": {"r²SCAN+rVV10": 3.03, "rev-vdW-DF2": 2.71, "optB88-vdW": 2.51}, "log10_rate_constant_per_second": {"r²SCAN+rVV10": [-17.4, -10.5, -5.8, -2.5], "rev-vdW-DF2": [-13.6, -7.4, -3.3, -0.3], "optB88-vdW": [-11.2, -5.5, -1.6, 1.1], "spread": [6.2, 5.0, 4.2, 3.6]}}, "log10_share_of_sites_taken_if_it_did_not_react": {"r²SCAN+rVV10": [0.0, 0.0, 0.0, 0.0], "rev-vdW-DF2": [0.0, 0.0, 0.0, 0.0], "optB88-vdW": [0.0, 0.0, 0.0, 0.0], "spread": [0.0, 0.0, 0.0, 0.0]}}, "reactions": [{"equation": "phenol → OPh* + H*, by O–H scission", "vibrations": "calculated", "over_its_transition_state_from_the_bound_molecule": {"log10_prefactor_per_second_at_250_C": 12.9, "arrhenius_activation_energy_eV_at_250_C": {"r²SCAN+rVV10": 0.22, "rev-vdW-DF2": 0.19, "optB88-vdW": 0.21}, "log10_rate_constant_per_second": {"r²SCAN+rVV10": [10.3, 10.8, 11.1, 11.4], "rev-vdW-DF2": [10.6, 11.0, 11.3, 11.5], "optB88-vdW": [10.3, 10.8, 11.2, 11.4], "spread": [0.3, 0.2, 0.2, 0.1]}}, "log10_reverse_rate_constant_per_second": {"r²SCAN+rVV10": [-4.8, -1.3, 1.0, 2.7], "rev-vdW-DF2": [-3.6, -0.3, 1.9, 3.5], "optB88-vdW": [-4.3, -0.9, 1.4, 3.0], "spread": [1.2, 1.0, 0.9, 0.8]}, "log10_chance_that_a_colliding_molecule_reacts_before_it_leaves": {"r²SCAN+rVV10": [0.0, 0.0, 0.0, 0.0], "rev-vdW-DF2": [0.0, 0.0, 0.0, 0.0], "optB88-vdW": [0.0, 0.0, 0.0, 0.0], "spread": [0.0, 0.0, 0.0, 0.0]}, "log10_rate_per_site_per_second_if_it_were_the_only_reaction": {"r²SCAN+rVV10": [4.4, 4.4, 4.3, 4.3], "rev-vdW-DF2": [4.4, 4.4, 4.3, 4.3], "optB88-vdW": [4.4, 4.4, 4.3, 4.3], "spread": [0.0, 0.0, 0.0, 0.0]}}, {"equation": "phenol → C₆H₅O* + H*, by C–H scission", "note": "By r²SCAN+rVV10 at 150 °C its H could return within a second, so its rate holds only if that H is carried off.", "vibrations": "calculated and estimated", "over_its_transition_state_from_the_bound_molecule": {"log10_prefactor_per_second_at_250_C": 12.9, "log10_rate_constant_per_second": {"r²SCAN+rVV10": [3.2, 5.1, 6.3, 7.2], "rev-vdW-DF2": [4.0, 5.7, 6.9, 7.7], "optB88-vdW": [3.6, 5.4, 6.6, 7.4], "spread": [0.8, 0.6, 0.6, 0.5]}}, "log10_rate_per_site_per_second_if_it_were_the_only_reaction": {"r²SCAN+rVV10": [3.2, 4.3, 4.3, 4.3], "rev-vdW-DF2": [3.9, 4.4, 4.3, 4.3], "optB88-vdW": [3.5, 4.3, 4.3, 4.3], "spread": [0.7, 0.1, 0.0, 0.0]}}]}, "run_times": ["placing of the adsorbate's starts, by geometry alone: 3 s on 4 vCPUs (AMD EPYC).", "relaxations with a learned potential, and not DFT, 2 runs (77 atoms): 3 to 20 s each on one shared H100.", "anneals by molecular dynamics, and relaxations with a learned potential, and not DFT, 3 runs (77 atoms): 33 to 112 s each on one shared H100.", "search for poses with the learned potential PET-MAD-S 1.6.0 and D3 (77 atoms): 720 s on 16 vCPUs (AMD EPYC).", "r²SCAN+rVV10 relaxation, with the learned potential PET-MAD choosing the steps, 9 runs (64 to 77 atoms): 94 to 965 s each on 16 vCPUs (AMD EPYC, Intel Xeon).", "r²SCAN+rVV10 single point, with a search for lower electronic states, 10 runs (64 to 77 atoms): 630 to 2,185 s each on 16 vCPUs (AMD EPYC, Intel Xeon).", "r²SCAN+rVV10 relaxation of a molecule in the DFT code, with the learned potential PET-MAD choosing the steps (13 atoms): 22 s on 8 vCPUs (AMD EPYC).", "r²SCAN+rVV10 single point of a molecule in the DFT code, with a search for lower electronic states (13 atoms): 31 s on 8 vCPUs (AMD EPYC).", "search for the step's paths with the learned potential PET-MAD and D3(BJ), 2 runs (77 atoms): 835 to 1,251 s each on 16 vCPUs (AMD EPYC).", "r²SCAN+rVV10 search for saddles and their ends in the DFT code, with the learned potential PET-MAD choosing the steps, 2 runs (77 atoms): 1,802 to 4,119 s each on 32 vCPUs (AMD EPYC, Intel Xeon).", "rev-vdW-DF2 single point, with a search for lower electronic states, 3 runs (64 to 77 atoms): 327 to 385 s each on 16 vCPUs (AMD EPYC).", "optB88-vdW single point, with a search for lower electronic states, 3 runs (64 to 77 atoms): 302 to 1,052 s each on 16 vCPUs (AMD EPYC, Intel Xeon).", "RPBE single point, with a search for lower electronic states, 3 runs (64 to 77 atoms): 357 to 1,278 s each on 16 vCPUs (AMD EPYC, Intel Xeon).", "rev-vdW-DF2 single point of a molecule in the DFT code, with a search for lower electronic states (13 atoms): 19 s on 8 vCPUs (AMD EPYC).", "optB88-vdW single point of a molecule in the DFT code, with a search for lower electronic states (13 atoms): 19 s on 8 vCPUs (AMD EPYC).", "RPBE single point of a molecule in the DFT code, with a search for lower electronic states (13 atoms): 12 s on 8 vCPUs (AMD EPYC).", "rev-vdW-DF2 single points on 3 structures in the DFT code, with a search for lower electronic states, 2 runs (77 atoms): 1,006 to 3,106 s each on 16 vCPUs (AMD EPYC, Intel Xeon).", "optB88-vdW single points on 3 structures in the DFT code, with a search for lower electronic states, 2 runs (77 atoms): 1,016 to 1,511 s each on 16 vCPUs (AMD EPYC).", "RPBE single points on 3 structures in the DFT code, with a search for lower electronic states, 2 runs (77 atoms): 1,085 to 1,382 s each on 16 vCPUs (AMD EPYC, Intel Xeon).", "r²SCAN+rVV10 force constants by finite differences in the DFT code, 4 runs (64 to 77 atoms): 673 to 5,407 s each on 16 vCPUs (AMD EPYC, Intel Xeon).", "r²SCAN+rVV10 force constants by finite differences in the DFT code (13 atoms): 401 s on 8 vCPUs (AMD EPYC)."]}